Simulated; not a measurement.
{"reaction": "Nb(O)Et3 → Nb(O)Et2 + Et", "what": "Loss of Et from triethyloxoniobium as a radical, in the gas", "ligands": {"Et": "ethyl"}, "about": "Each species is calculated as one uncharged molecule in vacuum, in its lowest form found, whatever its form in a real solid, liquid or vapour. Molecules are chosen to fill series, and some have never been made.", "series": ["Loss of Et from M(O)Et3 as a radical, in the gas", "Loss of X from Nb(O)X3 as a radical, in the gas"], "method": {"program": "The DFT code, in Gaussian basis sets, with all electrons and scalar relativity (X2C).", "structures": "Shapes, conformers and spins were searched with the learned potential OrbMol-v2. The lowest few of each spin were then relaxed in PBE0-D3(BJ), which also gave the harmonic vibrations. That used x2c-TZVPPall on C and H, and the energies' basis on other atoms.", "energies": "Single points on those structures, each with a search for lower electronic states, in x2c-TZVPPall (quadruple zeta from K on) with added diffuse functions, and with no counterpoise correction. Open shells are unrestricted, and so is a singlet where that lowers it. Each species has the spin that is lowest in ωB97M-V, which is the main method. ωB97M(2) is a double hybrid. Its second-order term can fail badly for a partly filled d shell, above all in the first row.", "CCSD(T)": "On restricted Hartree–Fock orbitals, in x2c-TZVPPall, plus MP2's change on going to x2c-QZVPPall with added diffuse functions. Hf to Hg instead have cc-pwCVTZ-PP and cc-pwCVQZ-PP, with core potentials. The valence is correlated, with any shells just under it, and the rest is frozen. It isn't extrapolated to a complete basis.", "thermal_terms": "An ideal gas at 1 bar, of rigid rotors with PBE0-D3(BJ)'s unscaled harmonic vibrations. The entropy of modes under about 100 cm⁻¹ is damped by Grimme's formula. Only one conformer counts, so entropies and free energies of floppy molecules are rough. All the methods share these terms, and the spin–orbit shift.", "charges_and_bond_orders": "Intrinsic charges and spin populations come from the DFT code's own form of intrinsic atomic orbitals, and bond orders are Wiberg–Mayer indices in similar orbitals.", "spin_orbit_coupling": "Its shift is that of self-consistent two-component PBE0, in a triple-zeta basis with spin–orbit core potentials on heavy atoms. A light degenerate radical has its first-order lowering instead, and a free F, Cl or Br atom has its hydride's shift plus that lowering (an atom's from the DFT code's built-in PBE atom)."}, "check_against_measurements": "This reaction counts as unchecked, as the check had too few cases like it. On 30 measured transition metals' bond enthalpies (nearly all to F, Cl or methyl, and none of them to Zr or Hf), ωB97M-V is off by a mean of 18 kJ/mol (4.8%), and passes the marks that were set beforehand.", "check_of_the_search": "Of 139 random reactions that were searched again, with 2.5 times the effort and other random starts, 0 of 263 species and 2 of 32 saddles came out over 4 kJ/mol lower. The largest fall in a barrier was 41 kJ/mol (13%). The reaction enthalpies moved by a mean of 0.1 kJ/mol (0.04%). That leaves out 1 whose repeat hadn't ended.", "products_less_reactants": {"enthalpy_at_298_K_kJ_per_mol": {"ωB97M-V": 254.8, "PBE0-D3(BJ)": 249.6, "r²SCAN-D4": 240.3, "ωB97M(2)": 261.6, "CCSD(T)": 261.0}, "agreement": "The 5 values agree on its sign. They span 21 kJ/mol, or 8% of ωB97M-V's.", "its_parts_kJ_per_mol": {"ωB97M-V electronic energy": 268.2, "spin–orbit shift": 0.1, "PBE0-D3(BJ) zero-point energy": -13.4, "heating to 298 K": -0.1}, "PBE0-D3(BJ)_entropy_at_298_K_J_per_mol_K": 158, "ωB97M-V_Gibbs_energy_at_1_bar_kJ_per_mol": {"298 K": 208, "500 K": 173, "700 K": 139}, "D3(BJ)_dispersion's_part_of_PBE0's_value_kJ_per_mol": 14.0}, "the_broken_bond_in_PBE0-D3(BJ)": {"ligand": "Et", "distances_Å": {"Nb–C": 2.157}, "bond_order": 0.86, "relaxed_force_constant_N_per_m": 201, "ligand's_intrinsic_charge_e": -0.32, "ligand's_Bader_charge_e": -0.44, "electronic_energy_to_part_the_unrelaxed_fragments_kJ_per_mol": 329, "their_relaxation_afterwards_kJ_per_mol": {"the rest": -32, "the ligand": -33}}, "ceilings_on_the_rate": {"method": "A rough ceiling, as no path was searched: the equilibrium constant, times the rate at which the two products would rejoin if every collision of hard spheres 5 Å across did so, and at most kT/h. A barrier to rejoining, a change of spin or the need to line up makes the real rate lower, perhaps by powers of ten. It's the forward rate alone, in the high-pressure limit, so a small molecule at a reactor's pressure can be far slower, and a surface far faster. The rates aren't checked against measurements, and an error of 10 kJ/mol changes one 8-fold at 300 °C. The methods share their entropies, whose error can be tenfold too, and isn't in the spread.", "200 °C": {"log10_of_the_rate_per_s": {"ωB97M-V": -9.8, "PBE0-D3(BJ)": -9.2, "r²SCAN-D4": -8.2, "ωB97M(2)": -10.5, "CCSD(T)": -10.4}, "spread_across_methods_in_powers_of_ten": 2.4, "in_ωB97M-V": {"set_by": "the products' parting", "ΔH_kJ_per_mol": 253, "log10_of_the_prefactor_of_exp(−ΔH/RT)_per_s": 18.2}}, "300 °C": {"log10_of_the_rate_per_s": {"ωB97M-V": -4.8, "PBE0-D3(BJ)": -4.3, "r²SCAN-D4": -3.5, "ωB97M(2)": -5.4, "CCSD(T)": -5.4}, "spread_across_methods_in_powers_of_ten": 1.9, "in_ωB97M-V": {"set_by": "the products' parting", "ΔH_kJ_per_mol": 252, "log10_of_the_prefactor_of_exp(−ΔH/RT)_per_s": 18.2}}, "400 °C": {"log10_of_the_rate_per_s": {"ωB97M-V": -1.3, "PBE0-D3(BJ)": -0.9, "r²SCAN-D4": -0.2, "ωB97M(2)": -1.8, "CCSD(T)": -1.8}, "spread_across_methods_in_powers_of_ten": 1.7, "in_ωB97M-V": {"set_by": "the products' parting", "ΔH_kJ_per_mol": 251, "log10_of_the_prefactor_of_exp(−ΔH/RT)_per_s": 18.2}}}, "species": [{"species": "Nb(O)Et3", "name": "triethyloxoniobium", "formula": "C6H15NbO", "spin": "singlet", "starts_relaxed": {"by the learned potential": 32, "by DFT, until clearly higher": 3}, "in_PBE0-D3(BJ)": {"bonds_to_the_centre": [{"ligand": "O", "count": 1, "distances_Å": {"Nb–O": 1.687}, "bond_order": 2.12, "relaxed_force_constant_N_per_m": 819, "ligand's_intrinsic_charge_e": -0.52}, {"ligand": "Et", "count": 3, "distances_Å": {"Nb–C": 2.157}, "bond_order": 0.86, "relaxed_force_constant_N_per_m": 201, "ligand's_intrinsic_charge_e": -0.32}], "angles_degrees": {"C–Nb–C": [111, 112, 113], "C–Nb–O": [105, 107, 108]}, "centre's_charge_e": {"intrinsic": 1.47, "Bader": 2.26}, "dipole_moment_D": 3.13, "highest_filled_level_eV": -7.36, "orbital_gap_eV": 5.95, "zero_point_energy_kJ_per_mol": 508.3, "entropy_at_298_K_J_per_mol_K": 493, "strongest_harmonic_infrared_bands_[cm⁻¹,km/mol]": [[532, 44], [563, 45], [1023, 222], [3019, 62], [3082, 44]], "atoms_Å": "Nb 0.000 0.000 0.000; O 1.657 0.106 0.297; C -0.494 -1.045 2.852; C -0.740 -1.460 1.405; H 0.573 -1.030 3.077; H -0.975 -1.722 3.564; H -0.882 -0.044 3.064; H -1.817 -1.560 1.202; H -0.285 -2.435 1.194; C -1.709 -0.549 -2.435; C -0.236 -0.650 -2.041; H -2.361 -1.100 -1.747; H -1.901 -0.958 -3.431; H -2.057 0.487 -2.449; H 0.115 -1.690 -2.083; H 0.405 -0.081 -2.721; C -2.310 1.823 0.725; C -0.850 1.960 0.296; H -2.892 1.206 0.032; H -2.402 1.369 1.715; H -2.818 2.791 0.775; H -0.277 2.570 0.997; H -0.776 2.455 -0.684"}}, {"species": "Nb(O)Et2", "name": "diethyloxoniobium", "formula": "C4H10NbO", "spin": "doublet", "⟨S²⟩_in_ωB97M-V": 0.754, "starts_relaxed": {"by the learned potential": 32, "by DFT, until clearly higher": 1}, "in_PBE0-D3(BJ)": {"bonds_to_the_centre": [{"ligand": "O", "count": 1, "distances_Å": {"Nb–O": 1.689}, "bond_order": 2.1, "relaxed_force_constant_N_per_m": 796, "ligand's_intrinsic_charge_e": -0.54}, {"ligand": "Et", "count": 2, "distances_Å": {"Nb–C": 2.165}, "bond_order": 0.78, "relaxed_force_constant_N_per_m": 203, "ligand's_intrinsic_charge_e": -0.3}], "angles_degrees": {"C–Nb–C": [114], "C–Nb–O": [111]}, "centre's_charge_e": {"intrinsic": 1.14, "Bader": 1.89}, "centre's_intrinsic_spin_population": 0.99, "dipole_moment_D": 4.3, "highest_filled_level_eV": -4.96, "orbital_gap_eV": 3.49, "zero_point_energy_kJ_per_mol": 339.2, "entropy_at_298_K_J_per_mol_K": 395, "strongest_harmonic_infrared_bands_[cm⁻¹,km/mol]": [[508, 39], [559, 26], [1012, 210], [2440, 86], [3085, 34]], "atoms_Å": "Nb 0.000 0.000 0.000; O 0.046 -1.661 0.302; C -1.610 1.353 1.416; C -0.176 1.133 1.837; H -1.895 2.397 1.283; H -1.861 0.913 0.381; H -2.340 0.857 2.053; H -0.071 0.569 2.759; H 0.416 2.046 1.882; C 0.596 0.736 -2.352; C 1.642 0.622 -1.268; H -0.476 0.526 -1.985; H 0.487 1.731 -2.784; H 0.705 0.004 -3.151; H 2.401 -0.128 -1.467; H 2.107 1.571 -1.003"}}, {"species": "Et", "name": "ethyl radical", "formula": "C2H5", "smiles": "[CH2]C", "spin": "doublet", "⟨S²⟩_in_ωB97M-V": 0.753}], "run_times": ["search over shapes, conformers and spins, with the learned potential OrbMol-v2, 3 runs (7 to 23 atoms): 14 to 195 s each on 4 vCPUs (AMD EPYC, Intel Xeon).", "PBE0-D3(BJ) relaxations and vibrations, in the DFT code, 2 runs (16 to 23 atoms): 187 to 633 s each on 8 vCPUs (AMD EPYC).", "single points in four functionals, with PBE0's charges and bond orders, in the DFT code, 2 runs (16 to 23 atoms): 146 to 162 s each on 8 vCPUs (AMD EPYC).", "PBE0-D3(BJ) relaxations and vibrations, in the DFT code (7 atoms): 20 s on 4 vCPUs (AMD EPYC).", "single points in four functionals, with PBE0's charges and bond orders, in the DFT code (7 atoms): 19 s on 4 vCPUs (AMD EPYC).", "PBE0 single points without and with spin–orbit coupling, in the DFT code (23 atoms): 14 s on 8 vCPUs (AMD EPYC).", "CCSD(T) in a triple-zeta basis, and MP2 in a quadruple-zeta one, in the DFT code (23 atoms): 560 s on 32 vCPUs (AMD EPYC).", "PBE0 single points without and with spin–orbit coupling, in the DFT code, 2 runs (7 to 16 atoms): 6 to 90 s each on 4 vCPUs (AMD EPYC).", "CCSD(T) in a triple-zeta basis, and MP2 in a quadruple-zeta one, in the DFT code (16 atoms): 1,215 s on 16 vCPUs (AMD EPYC).", "CCSD(T) in a triple-zeta basis, and MP2 in a quadruple-zeta one, in the DFT code (7 atoms): 9 s on 4 vCPUs (AMD EPYC).", "PBE0-D3(BJ) single points of the two unrelaxed fragments, in the DFT code (16 atoms): 17 s on 8 vCPUs (AMD EPYC)."]}